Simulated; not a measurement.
{"formula": "TaCo4B2", "space_group": "Cmmm", "property": "orbital make-up of the electronic states", "method": {"name": "r²SCAN, with Löwdin's projections of the states", "program": "our DFT code", "known_error": "In our tests on 61 crystals, our DFT code and VASP agreed within 0.05 eV on a centre and 1 point on a share nine times in ten, but another choice of orbitals often changes a share by 10 to 60% of itself, and typically moves a centre by 0.1 eV, or by 0.3 for an early metal's d and 0.7 for a metal's p."}, "notes": ["Our DFT code projects the states on free atoms' orbitals, made orthogonal by Löwdin's method, and our own script averages over energy, so counts and shares are approximate.", "A shell's centre is the mean energy of the middle 80% of its filled states, over all its element's atoms, and its marks are the means around their 10% and 90% points. Its count includes its share of the bonds, so a formally empty shell has one too.", "Energies are from the Fermi level, and states are counted down to −12 eV, or −17 for Ta 5d and B 2p. A shell may have gaps between its marks, so its centre is a mean and needn't be a level. Weight in a distant band can pull a mark far out, and the centre too.", "Densities of states are of both spins, and are converged to about 5%, except beside narrow peaks and in dips. Those at the Fermi level are averaged over about 0.1 eV, so beside a steep edge they take in its tail.", "The rest of the states lies in shells that aren't named, such as most elements' outer s, or in no orbital, as between the atoms. Most metals' empty p shells aren't projected on, so their neighbours' counts and shares take in part of that weight.", "These states are calculated without spin–orbit coupling, which would split Ta 5d.", "The remaining notes are on the crystal's structure and ground state.", "r²SCAN puts the magnetic metals Cr, Fe and Co too low in energy beside many of their compounds, so one that has been made can seem unstable, most of all where that element is among its competing phases.", "r²SCAN can give a metal moments that are too large, or that the real one lacks, and can choose the wrong order."], "values": {"filled_shells": {"Ta 5d": {"electrons_per_atom": 3.9, "centre_eV": -3.65, "lower_mark_eV": -8.0, "upper_mark_eV": -0.8}, "Co 3d": {"electrons_per_atom": 7.8, "centre_eV": -2.71, "lower_mark_eV": -5.0, "upper_mark_eV": -0.7}, "B 2p": {"electrons_per_atom": 2.8, "centre_eV": -4.68, "lower_mark_eV": -8.1, "upper_mark_eV": -1.5}}, "states_at_the_fermi_level_per_eV_per_atom": 0.51, "mean_states_per_eV_per_atom_in_ranges_from_the_fermi_level": {"−1.5 to 0 eV": 0.9, "−0.3 to 0 eV": 0.54, "0 to 0.3 eV": 0.51, "0 to 1.5 eV": 0.68}, "shares_at_the_fermi_level_percent": {"Co 3d": 75, "Ta 5d": 11, "B 2p": 7, "the rest": 7}, "states_at_the_fermi_level_per_eV_per_atom_of_its_element": {"Ta 5d": 0.38, "Co 3d": 0.67, "B 2p": 0.12}}, "structure": {"cell": {"a": 3.363, "b": 12.197, "c": 3.367}, "sites": [["Ta", "2a", 0, 0, 0], ["Co", "4i", 0, 0.3201, 0], ["Co", "4j", 0, 0.1766, 0.5], ["B", "4j", 0, 0.4285, 0.5]], "relaxed_in": "r²SCAN", "starting_structure": "a calculated one from the Alexandria database"}, "ground_state": {"method": "r²SCAN", "program": "our DFT code", "energy_above_hull_meV_per_atom": 91, "magnetic_order": "ferromagnetic"}, "notes_on_the_results": {"notes": ["Within 1.5 eV of the Fermi level the density of states, per eV and atom and averaged over about 0.1 eV, is highest (1.39) at −0.65 eV. Within 1.5 eV of the Fermi level it is lowest (0.49) at +0.10 eV."]}, "run_times": {"this_property": ["Our DFT code, r²SCAN single point with density of states (7 atoms, 11×11×11 k-mesh, 20×20×20 k-mesh for the density of states, spin-polarised): 1.9 min on 16 vCPUs (Intel Xeon)."]}}